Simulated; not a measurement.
{"formula": "HfIrAl2", "space_group": "Cmcm", "property": "electric field gradients and quadrupole couplings", "method": {"name": "r²SCAN", "program": "dft", "known_error": "These runs use's own PAW data, which differ from the ground state's."}, "notes": ["The gradients are for atoms at rest. Vzz is the tensor's principal value of largest size. A coupling is the size of eQVzz/h, for the isotope's tabulated quadrupole moment Q (Stone, IAEA, INDC(NDS)-0833, 2021).", "Spin–orbit coupling is left out, which can move the gradients at and beside Hf and Ir. In our tests it moved some heavy elements' by next to nothing, and Bi's in Bi₂Se₃ by over half."], "caution": "Some of these results are doubtful; see the notes after them.", "values": {"sites": {"Hf": {"Vzz_1e21_V_per_m2": -28.3, "asymmetry": 0.72, "isotope": "177Hf", "quadrupole_coupling_size_MHz": 2307, "highest_NQR_line_MHz": 467}, "Ir": {"Vzz_1e21_V_per_m2": 16.1, "asymmetry": 0.36, "Vzz_axis": "along c", "isotope": "191Ir", "quadrupole_coupling_size_MHz": 317, "highest_NQR_line_MHz": 162}, "Al": {"Vzz_1e21_V_per_m2": 1.76, "asymmetry": 0.2, "isotope": "27Al", "quadrupole_coupling_size_MHz": 6.24, "highest_NQR_line_MHz": 1.86}}}, "structure": {"cell": {"a": 4.134, "b": 9.599, "c": 6.759}, "sites": [["Hf", "4c", 0, 0.0743, 0.25], ["Ir", "4c", 0, 0.79, 0.25], ["Al", "8f", 0, 0.3608, 0.0514]], "relaxed_in": "r²SCAN", "starting_structure": "a calculated one from the Alexandria database"}, "ground_state": {"method": "r²SCAN", "program": "dft", "energy_above_hull_meV_per_atom": 73, "magnetic_order": "none"}, "notes_on_the_results": {"notes": ["By Löwdin's projections in the DFT code, Ir's d orbitals hold 8.15 electrons, and dxy + dx²−y² − (dxz + dyz)/2 − dz² is −0.02, with z along the axis of Vzz. These counts move charge from anions to cations, so they compare only between sites with like neighbours, and to about 0.03 electron. A positive imbalance makes Vzz more positive, but uneven p orbitals, which aren't counted, often outweigh it.", "The gradient at Ir is less sure than the known error says.", "At Hf and Al, a coarser mesh of k-points may change the gradient by up to a quarter, or by 0.04 × 10²¹ V/m² where it is small."]}, "run_times": {"this_property": ["r²SCAN single point with electric field gradients (8 atoms, 2,880 k-points): 2.7 min on 4 vCPUs (Intel Xeon).", "r²SCAN single point with electric field gradients on a coarser k-mesh as a check (8 atoms, 1,350 k-points): 18 s on 4 vCPUs (Intel Xeon).", "r²SCAN single point (8 atoms, 800 k-points): 42 s on 4 vCPUs (Intel Xeon).", "Together these used 15 vCPU-minutes."]}}